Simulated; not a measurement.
{"formula": "Ca2NiRhSn4", "space_group": "Amm2", "property": "surface energy and work function", "of": {"face": "(1 0 0)", "terminations": ["Sn, with CaNi at 1.47 Å beneath it as cut", "Sn, with CaRh at 1.54 Å beneath it as cut"]}, "method": {"name": "r²SCAN on a slab", "program": "dft", "known_error": "In our r²SCAN tests, work functions were 0.2 eV too low on average and up to 0.7 (37 faces of 16 crystals), and five elements' mean surface energies within 21% of measurement; compounds' are untested."}, "notes": ["The slab has no spin, so any moment that Ni would take up at the face is left out.", "The surface stress is rough: in our test on one face of a metal, it went from 0.8 to 1.9 N/m with the mesh and the thickness.", "The cut breaks 16.9 Ca–Sn (3.20 to 3.23 Å), 12.7 Sn–Sn (3.19 to 3.33 Å), 4.2 Ni–Sn (2.66 Å) and 4.2 Rh–Sn (2.73 Å) bonds per nm², for the two new faces together.", "The slab's two sides differ, so its energy and stress are their means, and any pair of numbers is in the order of the terminations.", "The slab is bare and stoichiometric. A learned potential (PET-OMat) chose its cut and starting positions, from which r²SCAN relaxed it, with its middle held. A reconstruction may have been missed, and no other thickness was tried.", "The values leave out spin–orbit coupling."], "structure": {"cell": {"a": 7.414, "b": 4.296, "c": 11.02}, "sites": [["Ca", "2a", 0, 0, 0], ["Ca", "2b", 0.5, 0, 0.1267], ["Ni", "2a", 0, 0, 0.2733], ["Rh", "2b", 0.5, 0, 0.8525], ["Sn", "4c", 0.1988, 0, 0.7095], ["Sn", "4c", 0.2924, 0, 0.4138]], "relaxed_in": "r²SCAN", "starting_structure": "a calculated one from the Open Quantum Materials Database", "slab": {"atoms": 16, "thickness_A": 14.8, "surface_cell": {"a": 4.3, "b": 5.91, "gamma": 68.7}}}, "values": {"mean_surface_energy_J_per_m2": 0.88, "work_function_eV": [4.18, 4.11], "mean_tensile_surface_stress_averaged_over_directions_N_per_m": 1.3, "outer_atoms_move_out_from_slab_middle_A": [{"Sn": -0.12}, {"Sn": -0.15}]}, "ground_state": {"method": "r²SCAN", "program": "dft", "energy_above_hull_meV_per_atom": 3, "magnetic_order": "none"}, "notes_on_the_results": {"notes": ["Another cut of this face gives 0.93 J/m², as the mean of its two sides."]}, "run_times": {"this_property": ["The learned potential PET-OMat, first guess at the structure, which DFT may not use (8 atoms): 7 s on 4 vCPUs (AMD EPYC).", "The learned potential PET-OMat, screening and relaxations of candidate slabs, 3 runs (at most 112 atoms): from 34 s (1 face) to 3.5 min (14 faces) on 16 vCPUs, summing to 4.8 min.", "r²SCAN relaxation in a fixed cell, 4 runs (cell with vacuum): from 29 s (16 atoms, 81 k-points, 5 steps) to 4.5 min (32 atoms, 35 k-points, 5 steps) on 16 vCPUs, summing to 7.4 min.", "r²SCAN single point, 8 runs: from 28 s (16 atoms, 169 k-points, cell with vacuum) to 4.3 min (32 atoms, 70 k-points, cell with vacuum) on 16 vCPUs, summing to 12 min.", "Together these used 6.5 vCPU-hours.", "These runs were for 4 cuts of its faces together."]}}